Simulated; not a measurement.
{"formula": "Sn3P2Se6", "space_group": "P-3", "property": "Mössbauer parameters", "of": {"nucleus": "119Sn"}, "method": {"name": "r²SCAN+rVV10", "program": "dft", "known_error": "In our tests its isomer shifts missed 27 measured ones by 0.12 mm/s on average, and its splittings were typically a quarter off, and too large for tin(II)."}, "notes": ["The parameters are for atoms at rest. Velocities are for the γ ray of 23.87 keV. The splitting has the sign of eQVzz, for the excited level's tabulated quadrupole moment Q of −132 mb (Stone, IAEA, INDC(NDS)-0833, 2021). A site's number counts its element's sites in the structure's order.", "The isomer shift is against CaSnO₃ or SnO₂, from the density at the nucleus by a straight line that is fitted to the measured shifts of 27 sites. How well it ranks similar crystals hasn't been tested.", "Spin–orbit coupling is left out, which can move the gradients at and beside Sn. In our tests it moved some heavy elements' by next to nothing, and Bi's in Bi₂Se₃ by over half."], "caution": "The crystal's structure or ground state is in some doubt; see the notes after the results.", "values": {"sites": {"Sn1": {"isomer_shift_mm_per_s": 3.86, "quadrupole_splitting_mm_per_s": -0.03, "Vzz_1e21_V_per_m2": 0.33, "asymmetry": 0, "Vzz_axis": "along c"}, "Sn2": {"isomer_shift_mm_per_s": 3.86, "quadrupole_splitting_mm_per_s": 0.18, "Vzz_1e21_V_per_m2": -2.12, "asymmetry": 0, "Vzz_axis": "along c (towards a neighbouring P)"}}, "mean_isomer_shift_mm_per_s": 3.86}, "structure": {"cell": {"a": 7.235, "c": 6.535}, "sites": [["Sn", "1a", 0, 0, 0], ["Sn", "2d", "1/3", "2/3", 0.3459], ["P", "2d", "1/3", "2/3", 0.8909], ["Se", "6g", 0.0909, 0.3627, 0.7272]], "relaxed_in": "r²SCAN+rVV10", "starting_structure": "a calculated one from the Alexandria database"}, "ground_state": {"method": "r²SCAN+rVV10", "program": "dft", "energy_above_hull_meV_per_atom": 151, "magnetic_order": "none"}, "notes_on_the_results": {"notes": ["By Löwdin's projections, Sn1's valence shell holds 1.89 s and 1.75 p electrons, of which the p orbital along the axis of Vzz holds 0.58 electrons, and the two across it 0.58 each on average; Sn2's valence shell holds 1.92 s and 1.68 p electrons, of which the p orbital along the axis of Vzz holds 0.59 electrons, and the two across it 0.55 each on average. These counts move charge from anions to cations, so they compare only between sites with like neighbours, and to about 0.03 electron. In our tests an imbalance of under 0.2 electron followed the gradient poorly. In a few test crystals an s electron was worth about +3.6 mm/s of shift, and a p electron −0.4.", "The remaining notes are on the crystal's structure and ground state.", "The ground state's bands, in r²SCAN+rVV10, touch or overlap only slightly, and that functional can close a real gap."]}, "run_times": {"this_property": ["r²SCAN+rVV10 single point with electric field gradients, 2 runs (11 atoms): 14 s (392 k-points) and 18 s (768 k-points) on 16 vCPUs (AMD EPYC).", "r²SCAN+rVV10 single point (11 atoms, 392 k-points): 10 s on 16 vCPUs (AMD EPYC).", "Together these used 11 vCPU-minutes."]}}